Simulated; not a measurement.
{"subject": "Diffusion of one Mo adatom on Cu(111) with Mo in a quarter of its top layer", "series": ["Adatoms on Cu(111) with Mo in a quarter of its top layer, in which the adatom changes", "Mo adatoms on Cu(111), with a solute in a quarter of its top layer, in which the solute changes"], "substrate": "The cell has Cu₆₀Mo₄ and one adatom, in 10.08 × 10.08 Å at 60°, and is 21.7 Å high. It was cut from the fcc crystal (a = 3.564 Å in PBEsol), with close-packed rows along x, and its lowest 32 atoms are held. The added element's arrangement is a chosen model, p(2×2), and wasn't compared with others, such as mixed, clustered or misfitted ones. In PBEsol the slab's moments of over 0.3 μB are all parallel. The clean slab was relaxed in each semilocal method, also from one random shake, which found nothing lower by over 0.02 eV. No other reconstruction was tried, whatever the real face does.", "method": {"PBEsol": "Plane-wave PAW in our DFT code, with a cutoff of 420 eV (the middle of a smooth one), 3 × 3 k-points centred on Γ, Gaussian smearing of 0.15 eV extrapolated to zero, and a dipole correction. Spin is collinear, with a free moment. Each site and saddle is converged to 0.03 eV/Å on DFT's own forces, and each saddle's DFT curvature along its path is negative or nearly zero, unless a doubt says otherwise. Forces had an SCF tolerance of 1e-6 eV an atom, which is looser than the default. Each energy had the default, and the program's search for lower electronic states. In a magnetic slab that search keeps the order of the slab's moments.", "r²SCAN+rVV10": "Converged in the same way at its own lattice constant (-0.1%), with a cutoff of 450 eV. PBEsol's points didn't give its barriers, so it had a search of its own, from those paths.", "RPBE": "Converged in the same way at its own lattice constant (+3.1%), with a cutoff of 420 eV. Its points began at PBEsol's, and it had no search of its own for other sites or paths.", "search": "The learned potential PET-MAD-S v1.6.0 and then PET-OMAD-S v1.0.0, corrected to this case's 37 PBEsol points, proposed the structures. From 10 unlike places it found 3 sites and traced 5 paths between sites, and 5 exchanges with one surface atom, of which DFT followed the lowest if it came within about 0.6 eV of the hops. Every energy here is DFT's, but which sites a saddle joins, and the stability of each point in other directions, rest on that corrected potential.", "left_out": "The energies have no zero-point or thermal part, and no spin–orbit coupling. The cell is neutral, and the surface has no defects but those named."}, "known_errors": ["No measurement on a strained, capped, alloyed or partly covered metal was compared. Against 87 measured barriers on flat faces, mostly of metals, r²SCAN+rVV10's median error is 26% (0.08 eV), more often too high than too low, which misses our mark of 20%. Between cases that share an adatom or a substrate and differ by over 0.1 eV, it has the right order in 169 of 186 pairs, with a mean error of 47% of the mean difference. The measurements have errors too, and those of different laboratories sometimes differ severalfold. On the 67 that all three have, the median errors are 25% in r²SCAN+rVV10, 26% in PBEsol and 19% in RPBE.", "Against 26 measured adsorption energies of metal atoms, nearly all on metals, r²SCAN+rVV10's median error is 26% (0.53 eV; always guessing the measured median gives 15%), and it binds too strongly in 21. That misses our mark of 10%.", "A harder search from other starts, begun on another potential, was made for 24 random cases of this sort. It changed none of 31 barriers by over 0.03 eV, and 2 more had a value in only one of the searches. Rearranged structures are only met by chance, and it met one over 0.1 eV below the usual search's lowest in 1 of those cases. In one its lowest site was 1.6 eV (20%) higher.", "In 15 random cases on flat metals, two more layers with a finer k-mesh and more vacuum changed barriers by a mean of 0.01 eV (2% of their mean size) and at most 0.03 eV, and adsorption energies by a mean of 0.04 eV (1% or less of their mean size) and at most 0.14 eV. In 1 case the larger cell gave no barrier. In one more the two cells' lowest sites were unlike structures, 2.8 eV apart.", "In 11 random cases on flat metals, a wider cell changed barriers by a mean of 0.01 eV (3% of their mean size) and at most 0.07 eV, and adsorption energies by a mean of 0.04 eV (1% of their mean size) and at most 0.11 eV. In one more the two cells' lowest sites were unlike structures, 1.1 eV apart."], "meanings": "An adsorption energy is from the clean slab and the free atom, and is negative where the atom binds. A barrier for hopping is the highest saddle on the lowest route that was found from the adatom's lowest site to a copy of it, less that site's energy. A structure counts as rearranged, and not as a site, if an atom of the slab has left its place, or if the adatom lies over 2 Å below where it would touch the slab from above (by covalent radii). In an exchange the adatom takes a surface atom's place, and that atom becomes the adatom. Its barrier also counts from the lowest site.", "doubts": ["Some of these results are doubtful; see the notes after them."], "energies_eV": {"barrier for hopping, in the easiest direction": {"PBEsol": 0.725, "r²SCAN+rVV10": 0.483, "RPBE": 0.848}, "barrier for exchange with a surface atom": {"PBEsol": 0.739, "r²SCAN+rVV10": 0.722, "RPBE": 0.651}, "adsorption energy": {"PBEsol": -5.062, "r²SCAN+rVV10": -3.926, "RPBE": -3.854}, "energy after an exchange, from the adatom's lowest site": {"PBEsol": -1.601}}, "agreement_between_methods": ["The barrier for hopping spans 0.365 eV among these 3 methods, or 53% of their mean size.", "The adsorption energy spans 1.208 eV among these 3 methods, or 28% of their mean size.", "Of the easiest hop and exchange, the easiest hop is lower in r²SCAN+rVV10, while exchange is lower in RPBE, while the two lie within 0.02 eV in PBEsol.", "They agree on the sign of each energy that more than one of them gives."], "second_code": "r²SCAN+rVV10 single points in VASP, on our DFT code's structures in that functional, at 600 eV and with its own PAW datasets, put the barrier for hopping in the easiest direction at 0.463 eV. That is -0.020 eV (-4%) from our DFT code's, and VASP's largest force on a free atom is 0.10 eV/Å.", "rates_per_second": {"about": "At 25, 100, 250 and 400 °C, for crossing one copy of that saddle from the site that its barrier counts from, by transition-state theory with no tunnelling or recrossing. Every method takes PBEsol's prefactors, which treat the adatom alone, on a held slab, as a quantum harmonic oscillator. The prefactors haven't been checked against measurements, and an error of 0.1 eV in a barrier changes a rate 49-fold at 25 °C and 5.6-fold at 400 °C.", "hopping, in the easiest direction": {"prefactor": "5.2e12, 5.1e12, 5.0e12, 5.0e12 (from vibrations of 2.9, 3.7 and 8.1 THz at the site, and 2.8 and 6.5 THz across the saddle)", "PBEsol": "2.9e0, 8.2e2, 5.2e5, 1.9e7", "r²SCAN+rVV10": "3.5e4, 1.5e6, 1.1e8, 1.2e9", "RPBE": "2.4e-2, 1.8e1, 3.4e4, 2.2e6", "fastest_over_slowest": "1.5e6, 8.5e4, 3.3e3, 5.4e2"}, "exchange with a surface atom": {"prefactor": "5.2e12, 5.1e12, 5.0e12, 5.0e12 (assumed to be that for hopping in the easiest direction, so these rates may be tenfold off or more)", "PBEsol": "1.7e0, 5.3e2, 3.8e5, 1.5e7", "r²SCAN+rVV10": "3.2e0, 9.0e2, 5.6e5, 2.0e7", "RPBE": "5.1e1, 8.2e3, 2.7e6, 6.7e7", "fastest_over_slowest": "31, 15, 7, 4.6"}}, "routes_in_PBEsol": {"barrier for hopping, in the easiest direction": "Routes of this height span the whole plane. On the corrected potential one of them has 4 moves, of 1.0, 1.1, 1.0 and 2.3 Å, and advances by (2.5, -4.4) Å.", "barrier for exchange with a surface atom": "On the corrected potential the Cu atom that is pushed out ends 2.8 Å from where the adatom was."}, "sites_and_saddles_in_PBEsol": {"lowest site": {"place": "an fcc hollow (above no atom of the second layer)", "nearest_neighbours_A": "1 Mo at 2.07", "height_over_the_clean_slab's_outermost_atom_A": 1.69, "most_displaced_atom_of_the_slab": "Mo, by 0.32 Å", "adatom's_Bader_charge_e": 0.31, "adatom's_Hirshfeld_moment_muB_along_the_top_layer's": 0.08, "change_in_the_work_function_eV": -0.63, "atoms_around_the_adatom_A": "Mo 0.00 0.00 0.00; Mo 1.34 -0.77 -1.37; Cu -1.24 -0.92 -1.88; Cu 0.18 1.54 -1.88; Cu -2.34 1.35 -1.71; Cu 2.65 1.40 -1.77; Cu 0.11 -3.00 -1.77; Cu -1.12 0.65 -3.86; Mo -1.14 3.60 -1.70; Mo -3.69 -0.81 -1.70; Cu 1.39 0.64 -3.85; Cu 0.14 -1.53 -3.85"}, "saddle of the hop": {"energy_over_the_lowest_site_eV": 0.725, "place": "0.4 Å from the site atop an atom", "nearest_neighbours_A": "1 Cu at 2.28, 2 Mo at 2.48, 2 Cu at 2.68", "height_over_the_clean_slab's_outermost_atom_A": 1.42, "most_displaced_atom_of_the_slab": "Cu, by 0.70 Å", "adatom's_Bader_charge_e": 0.22, "adatom's_Hirshfeld_moment_muB_along_the_top_layer's": 0.09, "change_in_the_work_function_eV": -0.47, "adatom's_rough_share_of_the_motion_along_the_path": 0.59, "atoms_around_the_adatom_A": "Mo 0.00 0.00 0.00; Cu -0.67 -0.38 -2.14; Mo 0.79 -2.10 -1.05; Mo -1.42 1.74 -1.05; Cu 2.25 -0.12 -1.45; Cu 1.02 2.01 -1.45; Cu -1.70 -2.44 -1.36; Cu -2.97 -0.25 -1.37; Cu 1.00 -0.95 -3.62; Cu -0.32 1.34 -3.62"}, "saddle of the exchange": {"energy_over_the_lowest_site_eV": 0.739, "nearest_neighbours_A": "1 Mo at 2.12", "height_over_the_clean_slab's_outermost_atom_A": 1.52, "most_displaced_atom_of_the_slab": "Cu, by 1.72 Å, with its neighbours 1 Cu at 2.28, 1 Mo at 2.39, 1 Cu at 2.40, 1 Mo at 2.54, 1 Mo at 2.76 Å", "adatom's_Bader_charge_e": 0.32, "adatom's_Hirshfeld_moment_muB_along_the_top_layer's": -0.05, "change_in_the_work_function_eV": -0.37, "adatom's_rough_share_of_the_motion_along_the_path": 0.48, "atoms_around_the_adatom_A": "Mo 0.00 0.00 0.00; Mo 1.60 0.67 -1.22; Cu -0.84 1.13 -1.90; Cu 1.38 -1.93 -0.31; Cu -1.92 -1.12 -1.63; Mo -0.51 -3.16 -1.49; Cu 0.62 3.13 -1.58; Cu 0.55 0.24 -3.69; Mo -3.29 1.00 -1.52; Cu 3.25 -1.23 -1.64; Cu -1.94 3.14 -1.62"}, "end of the exchange": {"energy_over_the_lowest_site_eV": -1.601, "nearest_neighbours_A": "1 Mo at 2.35, 1 Mo at 2.36, 1 Cu at 2.47, 2 Cu at 2.56", "height_over_the_clean_slab's_outermost_atom_A": 0.04, "most_displaced_atom_of_the_slab": "Cu, by 2.51 Å, with its neighbours 2 Cu at 2.37, 1 Mo at 2.47 Å", "place": "in the place of the atom that it pushed out", "adatom's_Bader_charge_e": 0.3, "adatom's_Hirshfeld_moment_muB_along_the_top_layer's": -0.01, "change_in_the_work_function_eV": -0.19, "atoms_around_the_adatom_A": "Mo 0.00 0.00 0.00; Mo 1.24 2.00 0.04; Mo -1.11 -2.08 0.04; Cu 1.58 -0.92 1.67; Cu -1.29 2.21 -0.08; Cu -2.56 0.01 -0.08; Cu 0.07 1.42 -2.22; Cu -1.19 -0.77 -2.22; Cu 1.34 -0.77 -2.19; Cu 2.72 -0.01 -0.20; Cu 1.37 -2.35 -0.20; Cu -2.45 1.42 -2.18; Cu 2.59 1.41 -2.22; Cu 0.07 -2.95 -2.22"}, "other site 1": {"energy_over_the_lowest_site_eV": 0.01, "place": "0.2 Å from an hcp hollow (above an atom of the second layer)", "nearest_neighbours_A": "1 Mo at 2.06", "height_over_the_clean_slab's_outermost_atom_A": 1.69, "most_displaced_atom_of_the_slab": "Mo, by 0.40 Å", "adatom's_Bader_charge_e": 0.31, "adatom's_Hirshfeld_moment_muB_along_the_top_layer's": -0.04, "change_in_the_work_function_eV": -0.61, "atoms_around_the_adatom_A": "Mo 0.00 0.00 0.00; Mo 0.00 -1.61 -1.29; Cu -1.41 0.54 -1.91; Cu 1.41 0.54 -1.91; Cu 0.00 2.60 -1.72; Cu -2.54 -1.66 -1.77; Cu 2.54 -1.66 -1.77; Cu 0.00 -0.20 -3.84; Mo -2.53 2.73 -1.70; Mo 2.53 2.73 -1.70"}, "other site 2": {"energy_over_the_lowest_site_eV": 0.232, "nearest_neighbours_A": "1 Mo at 2.10", "height_over_the_clean_slab's_outermost_atom_A": 1.51, "most_displaced_atom_of_the_slab": "Cu, by 1.22 Å, with its neighbours 1 Cu at 2.40, 1 Cu at 2.47, 1 Cu at 2.48, 1 Mo at 2.49, 1 Mo at 2.58 Å", "adatom's_Bader_charge_e": 0.27, "adatom's_Hirshfeld_moment_muB_along_the_top_layer's": 0.0, "change_in_the_work_function_eV": -0.43, "atoms_around_the_adatom_A": "Mo 0.00 0.00 0.00; Mo -1.11 -0.64 -1.66; Cu 2.03 -0.29 -1.56; Cu 0.76 1.91 -1.56; Cu 0.82 -2.40 -1.42; Cu -1.67 1.91 -1.42; Cu -1.45 -2.81 -0.49; Cu -3.16 0.15 -0.49; Cu 0.71 -1.03 -3.65; Cu -0.54 1.14 -3.65; Cu 3.25 1.88 -1.62"}}, "in_the_other_searches": {"r²SCAN+rVV10": {"lowest site": {"place": "0.4 Å from an hcp hollow (above an atom of the second layer)", "nearest_neighbours_A": "1 Mo at 2.09", "size_of_the_adatom's_moment_muB": 1.44}, "saddle of the easiest hop": {"nearest_neighbours_A": "1 Cu at 2.39, 2 Mo at 2.53, 2 Cu at 2.70", "size_of_the_adatom's_moment_muB": 1.92}}}, "clean_surface": {"work_function_eV": {"PBEsol": 4.72, "r²SCAN+rVV10": 4.75, "RPBE": 4.49}, "top_layer's_d_band_centre_from_the_Fermi_level_eV": {"PBEsol": {"Cu": -2.92, "Mo": -0.54}}, "largest_Hirshfeld_moment_of_an_atom_muB": {"PBEsol": 1.04, "r²SCAN+rVV10": 1.96, "RPBE": 1.83}}, "free_atom": {"moment_muB": {"PBEsol": 6.0, "r²SCAN+rVV10": 6.0, "RPBE": 6.0}}, "notes_on_the_results": {"doubts": ["The separate search in r²SCAN+rVV10 gave a lower barrier for hopping in the easiest direction. Its saddle isn't quite PBEsol's, so the difference may be a missed path's, and not the functional's.", "The methods give the adatom unlike spins at its lowest site, with 0.1 μB in PBEsol, 1.4 μB in r²SCAN+rVV10 and 0.7 μB in RPBE."]}, "run_times": ["r²SCAN+rVV10 relaxation of a bulk metal in our DFT code (1 atoms): 8 s on 8 vCPUs (AMD EPYC).", "r²SCAN+rVV10 relaxation of a clean slab in our DFT code (64 atoms): 686 s on 16 vCPUs (AMD EPYC).", "PBEsol relaxation of a bulk metal in our DFT code (1 atoms): 7 s on 8 vCPUs (AMD EPYC).", "PBEsol relaxation of a clean slab in our DFT code, 2 runs (64 atoms): 56 to 633 s each on 16 vCPUs (AMD EPYC, Intel Xeon).", "search for sites and paths on the learned potential PET-MAD-S v1.6.0 (65 atoms): 363 s on 8 vCPUs (Intel Xeon).", "PBEsol single points that steer the search in our DFT code, 12 runs (65 atoms): 363 to 1,657 s each on 16 vCPUs (AMD EPYC, Intel Xeon, Intel Xeon 6975P-C).", "search for sites and paths on the learned potential PET-OMAD-S v1.0.0, corrected to the DFT points so far, 8 runs (65 atoms): 309 to 572 s each on 8 vCPUs (AMD EPYC).", "PBEsol points that settle a minimum, and its search for lower states, in our DFT code, 4 runs (65 atoms): 801 to 1,394 s each on 16 vCPUs (AMD EPYC, AMD EPYC 9755, Intel Xeon 6975P-C, Intel Xeon Platinum 8488C).", "PBEsol points that settle a saddle, and its search for lower states, in our DFT code, 3 runs (65 atoms): 672 to 2,968 s each on 16 vCPUs (AMD EPYC, AMD EPYC 9755, Intel Xeon Platinum 8259CL).", "PBEsol single point of a clean slab, with the search for lower states, in our DFT code (64 atoms): 350 s on 16 vCPUs (AMD EPYC).", "PBEsol states of a free atom in our DFT code (1 atoms): 10 s on 8 vCPUs (AMD EPYC).", "PBEsol single points for the adatom's vibrations in our DFT code, 2 runs (65 atoms): 361 to 1,337 s each on 16 vCPUs (AMD EPYC, Intel Xeon 6975P-C).", "r²SCAN+rVV10 single point of a clean slab, with the search for lower states, in our DFT code (64 atoms): 314 s on 16 vCPUs (AMD EPYC).", "r²SCAN+rVV10 states of a free atom in our DFT code (1 atoms): 25 s on 8 vCPUs (AMD EPYC).", "r²SCAN+rVV10 points that settle a minimum, and its search for lower states, in our DFT code, 4 runs (65 atoms): 1,454 to 5,527 s each on 16 vCPUs (AMD EPYC, AMD EPYC 9755, Intel Xeon, Intel Xeon 6975P-C).", "r²SCAN+rVV10 points that settle a saddle, and its search for lower states, in our DFT code, 2 runs (65 atoms): 1,930 to 4,402 s each on 16 vCPUs (AMD EPYC, AMD EPYC 9755).", "r²SCAN+rVV10 single points that steer the search in our DFT code, 6 runs (65 atoms): 254 to 1,096 s each on 16 vCPUs (AMD EPYC, AMD EPYC 9755, Intel Xeon).", "RPBE relaxation of a bulk metal in our DFT code (1 atoms): 6 s on 8 vCPUs (AMD EPYC).", "RPBE relaxation of a clean slab in our DFT code, 2 runs (64 atoms): 98 to 191 s each on 16 vCPUs (AMD EPYC, Intel Xeon).", "RPBE single point of a clean slab, with the search for lower states, in our DFT code (64 atoms): 243 s on 16 vCPUs (Intel Xeon).", "RPBE states of a free atom in our DFT code (1 atoms): 9 s on 8 vCPUs (AMD EPYC).", "RPBE points that settle a minimum, and its search for lower states, in our DFT code, 3 runs (65 atoms): 1,341 to 3,914 s each on 16 vCPUs (Intel Xeon, Intel Xeon 6975P-C).", "RPBE points that settle a saddle, and its search for lower states, in our DFT code, 2 runs (65 atoms): 1,497 to 2,099 s each on 16 vCPUs (AMD EPYC)."]}